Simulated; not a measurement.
{"formula": "Ce2PS", "space_group": "I4_1/amd", "property": "optical response and colour of a metal", "method": {"name": "r²SCAN", "program": "dft", "known_error": "In our tests on 21 metals, its reflectance near 633 nm missed the measured one by 4 percentage points in the median, but by 19 to 28 in copper, TiN and AuAl₂, and in an earlier test by 38 in VN."}, "notes": ["The spectrum is that of independent particles, without local fields or spin–orbit coupling. The free electrons' damping isn't calculated, but taken as 0.1 eV. The transitions between bands are smeared by 0.1 eV, and their lifetimes, which would smooth peaks and dips, are left out.", "A reflectance is a flat surface's at normal incidence, and the colour is that of its mirror reflection in daylight. They and ε are means over polarisations. The film is free-standing and has that mean ε, and the sunlight is AM1.5G. The sphere is far smaller than the wavelength, and a value for a range is a mean over photon energy. The dip is the lowest clear local minimum from 390 to 750 nm, and its place is only rough.", "These are the figures of the magnetic order that is given, and can change much with that order. The plasma energy and colour can be far off if the moments are false. Correlation, which makes the electrons of a narrow f band heavier, is left out, so the real plasma energies are probably lower. r²SCAN misplaces the f levels of Ce, so the transitions from or to them are unreliable.", "The lowest plasmon is taken as the first energy at which ε₁ rises through zero with an ε₂ under 2, or under 5 if that zero is sharp. The strongest peak of energy loss can lie far higher. Over 8 eV ε₁ often grazes zero, so the plasmon can be many eV wide, and another zero could have counted. Its energy hasn't been tested against measurement.", "The remaining notes are on the crystal's structure and ground state.", "r²SCAN leaves the 4f electron of trivalent Ce at the Fermi level, which can make an insulator a metal. A partly filled 4f shell has several states in r²SCAN, and a calculation can end in one that is up to 0.1 eV per atom above the lowest.", "r²SCAN can give a metal moments that are too large, or that the real one lacks, and can choose the wrong order."], "caution": "The crystal's structure or ground state is in some doubt; see the notes after the results.", "values": {"unscreened_plasma_energy_of_free_electrons_eV": 3.51, "least_unscreened_plasma_energy_over_polarisations_eV": 3.2, "polarisation_of_plasmon_and_onset": "across c", "lowest_plasmon_eV": 11.61, "interband_onset_eV": null, "reflectance_percent": {"450 nm": 25, "550 nm": 23, "633 nm": 23, "650 nm": 22}, "permittivity_at_633_nm": {"ε1": 4.1, "ε2": 4.7}, "dip_in_reflectance": {"wavelength_nm": 720, "reflectance_percent": 18}, "interband_ε2": {"0.5 eV": 20, "0.75 eV": 17, "1 eV": 9.3, "1.25 eV": 6.9, "1.5 eV": 3.9, "2 eV": 4.6, "3 eV": 5.1, "5 eV": 6.6}, "colour_CIELAB": {"L*": 56, "a*": -1, "b*": -3, "C*": 3}, "sunlight_absorbed_by_an_opaque_piece_percent": 62, "daylight_through_a_10_nm_film_percent": 61, "width_of_hyperbolic_range_eV": 0.0, "absorption_of_a_small_sphere_in_water_um2_per_um3": {"400 to 700 nm": 14, "700 to 1350 nm": 18}, "mean_interband_ε2_from_800_to_2500_nm": 11}, "structure": {"origin_choice": 2, "cell": {"a": 5.879, "c": 11.773}, "sites": [["Ce", "8e", 0, 0.25, 0.1226], ["P", "4a", 0, 0.75, 0.125], ["S", "4b", 0, 0.25, 0.375]], "relaxed_in": "r²SCAN", "starting_structure": "a calculated one, made by putting other elements into a structure from the Materials Project or the Crystallography Open Database and relaxing it with the learned potential PET-OMat"}, "ground_state": {"method": "r²SCAN", "program": "dft", "energy_above_hull_meV_per_atom": 0, "magnetic_order": "antiferromagnetic", "kind_of_order_is_decided_in_this_method": false}, "notes_on_the_results": {"notes": ["The free electrons' plasma energy is 3.51 eV (3.7 across c and 3.2 along c). The plasmon is given for light polarised across c, where the crystal conducts best. That polarisation's ε₁ first rises through zero at 1.56 eV, but with an ε₂ of 3.7 that is too damped to count as a plasmon. With such a loss a zero counts only if its width is under a fifth of its energy, and this one's width is 0.44 eV. The lowest zero that is sharp, or has little loss, is the plasmon at 11.61 eV.", "Up to 8 eV, the mean ε₂ of the transitions between bands has local peaks of 23 at 0.6 eV and 8.3 at 6.8 eV. For light polarised across c, the ε₂ of the transitions between bands is already over 1 at 0.3 eV, the lowest energy that is looked at, so no onset is given. A clear window, in which it stays under 1 just above the plasmon, is looked for only where the plasmon lies under 5 eV.", "At 633 nm, depending on the polarisation, it reflects 25% across c and 19% along c, a contrast of 6 points.", "Between 0.5 and 5 eV, a small sphere of it in water absorbs with its most prominent peak at 1.43 eV, where its cross-section for each volume is 29 μm² per μm³ and ε is −2.1 + 4.7i for the polarisation that absorbs most. By 5 eV that cross-section has risen further, to 36. The sphere's plasmon needs ε₁ near −3.5 and a small ε₂.", "From 7.06 eV to 7.14 eV, ε₁ is negative for one polarisation and positive for another. But to count as hyperbolic it has to be larger in size than ε₂ in both, and no such range is 0.05 eV wide. Within that stretch it comes nearest at 7.08 eV, where ε is 0.15 + 7.8i across c and −0.17 + 7.8i along c.", "The remaining notes are on the crystal's structure and ground state.", "The magnetic order is undecided, since the lowest states are too close to rank with confidence."]}, "run_times": {"this_property": ["r²SCAN single point with independent-particle optics (8 atoms, 432 k-points, 105 empty bands, k·p interpolation between the k-points, spin-polarised): 82 min on 4 vCPUs (Intel Xeon)."]}}